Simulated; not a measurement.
{"formula": "Sc2Mg", "space_group": "Cmcm", "property": "orbital make-up of the electronic states", "method": {"name": "r²SCAN, with Löwdin's projections of the states", "program": "our DFT code", "known_error": "In our tests on 61 crystals, our DFT code and VASP agreed within 0.05 eV on a centre and 1 point on a share nine times in ten, but another choice of orbitals often changes a share by 10 to 60% of itself, and typically moves a centre by 0.1 eV, or by 0.3 for an early metal's d and 0.7 for a metal's p."}, "notes": ["Our DFT code projects the states on free atoms' orbitals, made orthogonal by Löwdin's method, and our own script averages over energy, so counts and shares are approximate.", "A shell's centre is the mean energy of the middle 80% of its filled states, over all its element's atoms, and its marks are the means around their 10% and 90% points. Its count includes its share of the bonds, so a formally empty shell has one too.", "Energies are from the Fermi level, and states are counted down to −17 eV. A shell may have gaps between its marks, so its centre is a mean and needn't be a level. Weight in a distant band can pull a mark far out, and the centre too.", "Densities of states are of both spins, and are converged to about 5%, except beside narrow peaks and in dips. Those at the Fermi level are averaged over about 0.1 eV, so beside a steep edge they take in its tail.", "The rest of the states lies in shells that aren't named, such as most elements' outer s, or in no orbital, as between the atoms. Most metals' empty p shells aren't projected on, so their neighbours' counts and shares take in part of that weight.", "The d shell of Sc is wide enough to take in part of the neighbours' states, so its weight in the filled states and at the Fermi level can be too high."], "caution": "The crystal's structure or ground state is in some doubt; see the notes after the results.", "values": {"filled_shells": {"Sc 3d": {"electrons_per_atom": 2.0, "centre_eV": -0.86, "lower_mark_eV": -2.2, "upper_mark_eV": -0.2}}, "states_at_the_fermi_level_per_eV_per_atom": 0.88, "mean_states_per_eV_per_atom_in_ranges_from_the_fermi_level": {"−1.5 to 0 eV": 0.97, "−0.3 to 0 eV": 1.01, "0 to 0.3 eV": 0.93, "0 to 1.5 eV": 1.17}, "shares_at_the_fermi_level_percent": {"Sc 3d": 77, "the rest": 23}, "states_at_the_fermi_level_per_eV_per_atom_of_its_element": {"Sc 3d": 1.02}}, "structure": {"cell": {"a": 3.344, "b": 16.44, "c": 5.23}, "sites": [["Sc", "4c", 0, 0.1032, 0.25], ["Sc", "4c", 0, 0.7745, 0.25], ["Mg", "4c", 0, 0.4382, 0.25]], "relaxed_in": "r²SCAN", "starting_structure": "a calculated one from the Materials Project"}, "ground_state": {"method": "r²SCAN", "program": "our DFT code", "energy_above_hull_meV_per_atom": 6, "magnetic_order": "ferromagnetic", "kind_of_order_is_decided_in_this_method": false}, "notes_on_the_results": {"notes": ["Within 1.5 eV of the Fermi level the density of states, per eV and atom and averaged over about 0.1 eV, is highest (2.03) at the upper end of that range. Within 1.5 eV of the Fermi level it is lowest (0.57) at −1.45 eV.", "The remaining notes are on the crystal's structure and ground state.", "Learned potentials relaxed some other structures of this formula and put them higher, and DFT didn't calculate them, so one may still be lower.", "The magnetic order is undecided, since the lowest states are too close to rank with confidence. DFT often gives a metal weak moments that the real one lacks, so this one's may not be real."]}, "run_times": {"this_property": ["Our DFT code, r²SCAN single point with density of states (6 atoms, 847 k-points, 5,200-point k-mesh for the density of states, spin-polarised): 54 s on 16 vCPUs (AMD EPYC)."]}}